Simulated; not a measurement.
{"formula": "LaAu4Cd2", "space_group": "I4/mmm", "property": "optical response and colour of a metal", "method": {"name": "r²SCAN", "program": "dft", "known_error": "In our tests on 21 metals, its reflectance near 633 nm missed the measured one by 4 percentage points in the median, but by 19 to 28 in copper, TiN and AuAl₂, and in an earlier test by 38 in VN."}, "notes": ["The spectrum is that of independent particles, without local fields or spin–orbit coupling. The free electrons' damping isn't calculated, but taken as 0.1 eV. The transitions between bands are smeared by 0.1 eV, and their lifetimes, which would smooth peaks and dips, are left out.", "A reflectance is a flat surface's at normal incidence, and the colour is that of its mirror reflection in daylight. They and ε are means over polarisations. The film is free-standing and has that mean ε, and the sunlight is AM1.5G. The sphere is far smaller than the wavelength, and a value for a range is a mean over photon energy.", "r²SCAN puts the filled d bands of Au too high, so any transitions from them begin too low, in a true metal by some tenths of an eV. r²SCAN misplaces the f levels of La, so the transitions from or to them are unreliable.", "The lowest plasmon is taken as the first energy at which ε₁ rises through zero with an ε₂ under 2, or under 5 if that zero is sharp. The strongest peak of energy loss can lie far higher. Over 8 eV ε₁ often grazes zero, so the plasmon can be many eV wide, and another zero could have counted. Its energy hasn't been tested against measurement."], "values": {"unscreened_plasma_energy_of_free_electrons_eV": 4.97, "least_unscreened_plasma_energy_over_polarisations_eV": 4.85, "polarisation_of_plasmon_and_onset": "none, as they are those of the mean ε", "lowest_plasmon_eV": 10.44, "interband_onset_eV": null, "reflectance_percent": {"450 nm": 56, "550 nm": 62, "633 nm": 61, "650 nm": 61}, "permittivity_at_633_nm": {"ε1": -5.4, "ε2": 22}, "interband_ε2": {"0.5 eV": 58, "0.75 eV": 38, "1 eV": 26, "1.25 eV": 24, "1.5 eV": 25, "2 eV": 22, "3 eV": 11, "5 eV": 5.3}, "plasmonic_quality_−ε1/ε2_at_633_nm": 0.24, "colour_CIELAB": {"L*": 82, "a*": -2, "b*": 5, "C*": 5}, "sunlight_absorbed_by_an_opaque_piece_percent": 37, "daylight_through_a_10_nm_film_percent": 22, "width_of_hyperbolic_range_eV": 0.0, "absorption_of_a_small_sphere_in_water_um2_per_um3": {"400 to 700 nm": 18, "700 to 1350 nm": 5.4}, "mean_interband_ε2_from_800_to_2500_nm": 32}, "structure": {"cell": {"a": 7.217, "c": 5.592}, "sites": [["La", "2a", 0, 0, 0], ["Au", "8h", 0.3053, 0.3053, 0], ["Cd", "4d", 0, 0.5, 0.25]], "relaxed_in": "r²SCAN", "starting_structure": "a calculated one, made by putting other elements into a structure from the Materials Project or the Crystallography Open Database and relaxing it with the learned potential PET-OMat"}, "ground_state": {"method": "r²SCAN", "program": "dft", "energy_above_hull_meV_per_atom": 0, "magnetic_order": "none"}, "notes_on_the_results": {"notes": ["The free electrons' plasma energy is 4.97 eV (4.8 across c and 5.2 along c). The mean ε₁ first rises through zero at 9.40 eV, but with an ε₂ of 2.0 that is too damped to count as a plasmon. With such a loss a zero counts only if its width is under a fifth of its energy, and this one's width is 3.76 eV. The lowest zero that is sharp, or has little loss, is the plasmon at 10.44 eV.", "The mean ε₂ of the transitions between bands is already over 1 at 0.3 eV, the lowest energy that is looked at, so no onset is given. A clear window, in which it stays under 1 just above the plasmon, is looked for only where the plasmon lies under 5 eV.", "At 633 nm, depending on the polarisation, it reflects 63% across c and 56% along c, a contrast of 6 points by the unrounded values.", "The absorption of a small sphere of it in water has no strong, clear peak between 0.5 and 5 eV, but rises to 95 μm² per μm³ by 5 eV. The sphere's plasmon needs ε₁ near −3.5 and a small ε₂.", "From 7.24 eV to 7.82 eV, ε₁ is negative for one polarisation and positive for another, and that is the widest of several such stretches. But to count as hyperbolic it has to be larger in size than ε₂ in both, and no such range is 0.05 eV wide. Within that stretch it comes nearest at 7.44 eV, where ε is −0.45 + 2.9i across c and 0.41 + 3.0i along c."]}, "run_times": {"this_property": ["r²SCAN single point with independent-particle optics (7 atoms, 8×8×8 k-mesh, 120 bands, k·p interpolation between the k-points): 93 s on 4 vCPUs (Intel Xeon)."]}}